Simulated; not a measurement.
{"formula": "Mg2PdGa3", "space_group": "P6_3/mmc", "property": "plasma frequency and Fermi velocity", "method": {"name": "r²SCAN", "program": "The DFT code and BoltzTraP2 26.3.1", "known_error": "In our tests on 28 metals, its plasma frequencies missed the measured ones by 13% in the median and were mostly too high, most of all in the magnets Fe and FeSn, at 1.7 and 2.6 times the measured."}, "notes": ["BoltzTraP2 interpolated the bands from 105 irreducible k-points. The sums over the Fermi surface are at 300 K, without spin–orbit coupling. The plasma frequency is Drude's, unscreened. All electrons are taken to have one mean free path λ, which isn't calculated. Correlations that make electrons heavier are left out."], "structure": {"cell": {"a": 5.233, "c": 8.495}, "sites": [["Mg", "4f", "1/3", "2/3", 0.0596], ["Pd", "2a", 0, 0, 0], ["Ga", "6h", 0.8307, 0.6614, 0.25]], "relaxed_in": "r²SCAN", "starting_structure": "a calculated one from the Alexandria database"}, "values": {"plasma_frequency_eV": 5.46, "rms_fermi_velocity_1e5_m_per_s": 9.34, "resistivity_times_mean_free_path_1e-16_ohm_m2": 16.8, "lowest_plasma_frequency_eV": 5.38, "highest_plasma_frequency_eV": 5.49, "resistivity_times_mean_free_path_along_best_axis_1e-16_ohm_m2": 16.1, "resistivity_times_mean_free_path_along_worst_axis_1e-16_ohm_m2": 17.1}, "ground_state": {"method": "r²SCAN", "program": "dft", "energy_above_hull_meV_per_atom": 0, "magnetic_order": "none"}, "notes_on_the_results": {"notes": ["The plasma frequency is 5.49 eV in the ab plane and 5.38 along c, with a root mean square of 5.46. On their own k-mesh, these sums have 0.22 states per eV and atom at the Fermi level.", "The resistivity times λ is 17.1 × 10⁻¹⁶ Ω m² in the ab plane and 16.1 along c, with a harmonic mean of 16.8."]}, "run_times": {"this_property": ["r²SCAN single point with band energies (12 atoms, 320 k-points, bands at 48 k-points): 18 s on 4 vCPUs (AMD EPYC).", "r²SCAN single point with band energies, 2 runs (12 atoms, 320 k-points): 16 s (bands at 105 k-points) and 18 s (bands at 320 k-points) on 16 vCPUs.", "BoltzTraP2, band interpolation and Boltzmann transport, 2 runs (12 atoms, 8 bands): 16 s (105 irreducible k-points) and 17 s (48 irreducible k-points) on 4 vCPUs (AMD EPYC).", "Together these used 12 vCPU-minutes."]}}